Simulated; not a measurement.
{"formula": "Tb2S3", "space_group": "Pnma", "property": "effective masses", "method": {"name": "r²SCAN without spin–orbit coupling or phonons, as the bare bands' conductivity masses, averaged over each edge's carriers at 300 K", "program": "Our DFT code and BoltzTraP2 26.3.1", "known_error": "We have no test with 4f electrons in the core, and in our tests against HSE06 with spin–orbit coupling, r²SCAN's mean masses were 8% off for the electrons of 12 semiconductors and 13% off for the holes of nine, which were mostly too light."}, "notes": ["A carrier's mass is the harmonic mean over directions.", "The distance to the next band is the least at one k-point, among the states within 0.1 eV of the edge.", "Real 4f levels, which are left out, can lie within the gap, and then take the place of a band edge.", "The remaining notes are on the crystal's structure and ground state.", "Tb is calculated as trivalent, with its 4f electrons held in the core, so their moment and levels are left out. Its PAW file is pslibrary's, regenerated with an added f projector that was set by agreement with VASP."], "structure": {"cell": {"a": 10.676, "b": 3.886, "c": 10.503}, "sites": [["Tb", "4c", 0.01, 0.25, 0.1866], ["Tb", "4c", 0.1919, 0.25, 0.504], ["S", "4c", 0.1193, 0.25, 0.9444], ["S", "4c", 0.2724, 0.25, 0.1961], ["S", "4c", 0.454, 0.25, 0.8731]], "relaxed_in": "r²SCAN", "starting_structure": "a calculated one from the Materials Project"}, "values": {"electron_mass_mₑ": 0.46, "electron_masses_by_direction_mₑ": {"along b": 0.37, "along c": 0.48, "along a": 0.57}, "electron_density_of_states_mass_mₑ": 0.46, "effective_density_of_conduction_states_at_300_K_per_cm3": 7.8e+18, "conduction_bottom_at": "Γ", "distance_to_the_next_conduction_band_eV": 0.87, "hole_mass_mₑ": 0.78, "hole_masses_by_direction_mₑ": {"along c": 0.46, "along a": 0.88, "along b": 1.8}, "hole_density_of_states_mass_mₑ": 0.85, "effective_density_of_valence_states_at_300_K_per_cm3": 2e+19, "valence_top_at": "Γ", "distance_to_the_next_valence_band_eV": 0.23}, "ground_state": {"method": "r²SCAN", "program": "our DFT code", "energy_above_hull_meV_per_atom": 0, "magnetic_order_without_4f_moments": "none"}, "notes_on_the_results": {"notes": ["The remaining notes are on the crystal's structure and ground state.", "At its size, the gap in r²SCAN is typically 20 to 40% too narrow, by our tests, and can be under half the real one."]}, "run_times": {"this_property": ["Our DFT code, r²SCAN single point with band energies, 6 runs (20 atoms, 72 k-points): from 11 s (bands at 32 k-points) to 31 s (bands at 320 k-points) on 16 vCPUs (AMD EPYC), summing to 2.0 min.", "BoltzTraP2, band interpolation and Boltzmann transport (20 atoms, 6 bands, 439 irreducible k-points): 9 s on 4 vCPUs (AMD EPYC).", "Together these used 32 vCPU-minutes."]}}